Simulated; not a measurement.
{"formula": "Rb3La3NpSe8", "space_group": "R-3m", "property": "Bader charges", "method": {"name": "r²SCAN+rVV10, with Bader's analysis of the density", "program": "our DFT code", "known_error": "In our tests on over 100 crystals, our DFT code's and VASP's mean charges of an element differed by 0.01 e in the median, and by about 0.3 e at most, in perchlorates, where our DFT code's match a calculation with all the electrons."}, "notes": ["Sites are numbered by element in the order of the structure's list, and are given only where an element's atoms differ by 0.05 e or more.", "A Bader charge is not an oxidation state: in a salt it's usually smaller, and in an alloy it also counts how the atoms share the space.", "Our own script averages the atoms' charges, and gives any maximum of the density on a bond between two like atoms of a non-metal or metalloid to those atoms.", "The values leave out spin–orbit coupling.", "The remaining notes are on the crystal's structure and ground state.", "A partly filled 5f shell has several states in r²SCAN, and a calculation can end in one that is up to 0.1 eV per atom above the lowest, with another gap and another ranking of the magnetic orders.", "The ground state's moments on neptunium are the spins alone, without the orbital moments that spin–orbit coupling brings. The real moments on neptunium, and their order, may be quite different, or they may vanish.", "r²SCAN puts the filled 5f levels of neptunium too high and the empty ones too low, so the real gap may be much wider than r²SCAN's.", "With spin–orbit coupling a gap in r²SCAN+rVV10 is usually too narrow, so it needn't be nearer the real one than the gap without.", "r²SCAN+rVV10 can choose the wrong magnetic order, or give one to a crystal that really has none."], "caution": "The crystal's structure or ground state is in some doubt; see the notes after the results.", "values": {"mean_charges_e": {"Rb": 0.8, "La": 1.86, "Np": 1.93, "Se": -1.24}, "charges_of_unlike_sites_e": {"Se1": -1.31, "Se2": -1.22}, "mean_basin_volumes_Å3": {"Rb": 29.4, "La": 22.5, "Np": 20.6, "Se": 40.9}}, "structure": {"cell": {"a": 8.748, "c": 23.907}, "sites": [["Rb", "9d", 0.5, 0, 0.5], ["La", "9e", 0.5, 0, 0], ["Np", "3a", 0, 0, 0], ["Se", "6c", 0, 0, 0.2652], ["Se", "18h", 0.158, 0.842, 0.065]], "relaxed_in": "r²SCAN+rVV10", "starting_structure": "a calculated one from the Alexandria database"}, "ground_state": {"method": "r²SCAN+rVV10", "program": "our DFT code", "energy_above_hull_meV_per_atom": 23, "magnetic_order": "antiferromagnetic", "kind_of_order_is_decided_in_this_method": false}, "notes_on_the_results": {"notes": ["The basins leave out 5% of the cell, where the density is under 0.001 electrons per bohr³.", "The remaining notes are on the crystal's structure and ground state.", "The magnetic order is undecided, since the orders that were compared may have ended in different structures or states.", "The ground state's band edges weren't searched for again with spin–orbit coupling, so its gap with that may be too wide."]}, "run_times": {"this_property": ["Our DFT code, r²SCAN+rVV10 single point with Bader charges (30 atoms, 64 k-points, spin-polarised): 5.8 min on 16 vCPUs (Intel Xeon)."]}}